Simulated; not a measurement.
{"formula": "Sr2Ag9Zn6", "space_group": "P6/mmm", "property": "relaxed structure and formation energy", "method": {"name": "r²SCAN", "program": "dft", "known_error": "On alloys and other crystals with few anions or none in our tests, it missed measured formation enthalpies by 0.05 eV per atom and volumes by 1.5% on average. Its competing phases and elements may have used any of our builds. Put on one zero, their energies agreed within 0.13 meV per atom in nine of ten, but about one magnetic run in fifty ended in another state."}, "notes": ["A learned potential took the relaxation's first steps, and DFT finished it. No distortion of lower symmetry was looked for, except any that an order of spins or orbitals brings, so the crystal may be unstable against one.", "The hull is built from a list of measured and predicted phases of these elements, in the same method. Most of those were relaxed by a learned potential and then loosely by DFT, which in a few left the potential's cell as it was.", "In our tests the cohesive energies of 22 transition metals missed by 0.4 eV per atom on average, and a compound carries its elements' errors in proportion.", "The states at the Fermi level are averaged over about 0.1 eV.", "A label such as Ag1 counts that element's sites, in the structure's order.", "The formation energy is relative to fcc Sr (ferromagnetic in r²SCAN, unlike the real metal; the moments lower that metal by about 8 meV per Sr atom), fcc Ag and hcp Zn.", "Our list of phases has no other structure of this formula, so none was compared."], "values": {"formation_energy_eV_per_atom": -0.08, "energy_above_hull_meV_per_atom": 103, "cohesive_energy_eV_per_atom": 2.33, "band_gap_eV": 0.0, "states_at_fermi_level_per_eV_per_atom": 0.32, "unenhanced_sommerfeld_coefficient_mJ_per_K2_per_mol_of_atoms": 0.76, "density_g_per_cm3": 7.16, "volume_Å3_per_atom": 20.98, "magnetic_order": "none", "dimensions_of_bonding": 3, "is_polar": false, "nearest_neighbours_Å": {"Ag–Zn": 2.66, "Sr–Zn": 3.29}, "neighbours": {"Sr": "6 Zn at 3.29 Å and 12 Ag (6 at 3.48 and 6 at 3.63 Å)", "Ag1": "4 Zn at 2.68 Å, 4 Ag at 2.85 Å and 4 Sr at 3.63 Å [distorted icosahedron]", "Ag2": "4 Zn (2 at 2.66 and 2 at 2.70 Å), 4 Ag at 2.85 Å and 2 Sr at 3.48 Å", "Zn1": "6 Ag at 2.66 Å and 3 Zn at 3.29 Å", "Zn2": "6 Ag (3 at 2.68 and 3 at 2.70 Å), 3 Zn at 3.29 Å and 3 Sr at 3.29 Å"}, "lowest_mixture_of_other_formulas": [{"formula": "SrAg5", "space_group": "P6/mmm", "share_of_atoms": 0.468, "formation_energy_eV_per_atom": -0.181, "structure_is_from": "the Materials Project"}, {"formula": "Sr4Zn51", "space_group": "R-3", "share_of_atoms": 0.305, "formation_energy_eV_per_atom": -0.219, "structure_is_from": "the Materials Project"}, {"formula": "SrAg8Zn4", "space_group": "I4/mmm", "share_of_atoms": 0.227, "formation_energy_eV_per_atom": -0.135, "structure_is_from": "OQMD"}], "energy_above_that_mixture_meV_per_atom": 103}, "structure": {"cell": {"a": 5.698, "c": 12.686}, "sites": [["Sr", "2e", 0, 0, 0.1776], ["Ag", "3f", 0.5, 0, 0], ["Ag", "6i", 0.5, 0, 0.3354], ["Zn", "2d", "1/3", "2/3", 0.5], ["Zn", "4h", "1/3", "2/3", 0.1666]], "relaxed_in": "r²SCAN", "before_relaxation": {"source": "a calculated one from the Alexandria database", "space_group": "P6/mmm", "cell": {"a": 5.763, "c": 12.939}, "sites": [["Sr", "2e", 0, 0, 0.173], ["Ag", "3f", 0.5, 0, 0], ["Ag", "6i", 0.5, 0, 0.3339], ["Zn", "2d", "1/3", "2/3", 0.5], ["Zn", "4h", "1/3", "2/3", 0.1656]]}}, "notes_on_the_results": {"notes": ["No lower state came from starting with parallel spins."]}, "run_times": {"relaxation_and_ground_state": ["The learned potential PET-MAD, first guess at the structure, which DFT may not use (17 atoms): 59 s on 4 vCPUs (AMD EPYC).", "r²SCAN single point, 5 runs (17 atoms): from 7 s (108 k-points, light settings) to 66 s (324 k-points) on 4 vCPUs, summing to 2.6 min.", "r²SCAN relaxation (17 atoms, 147 k-points, 4 steps): 5 s on 16 vCPUs (AMD EPYC).", "r²SCAN single point with band energies (17 atoms, 147 k-points, bands at 76 k-points): 11 s on 16 vCPUs (AMD EPYC).", "Together these used 19 vCPU-minutes."]}}